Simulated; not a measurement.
{"formula": "KSc2F7", "space_group": "Cmmm", "property": "point defect", "of": {"defect": "interstitial H"}, "method": {"name": "r²SCAN supercell at one k-point, searched from several starting structures in PBEsol, relaxed in VASP, given its energies by single points in our DFT code, corrected for its size, and set against HSE06's band edges", "program": "VASP 6.6.1 for the supercells' structures, with our DFT code for their energies, our DFT code for the band edges and the permittivity, and pydefect 0.10.1 for the correction", "known_error": "Hydrogen's levels were 0.07 eV from measured ones on average in eight semiconductors, though in wide gaps it came out deep where a shallow state is also seen; formation energies were 0.5 eV off for Schottky and Frenkel pairs, nearly all in halides, and a like calculation of neutral oxygen vacancies was 0.8 eV off. All those tests but the oxygen vacancies' had VASP's energies for the supercells, and not our DFT code's. The cells weren't relaxed again in our DFT code, which would usually change the energies only slightly."}, "notes": ["Charges from +1 to −1 were calculated, in a supercell of 60 atoms whose images lie 10.2 Å apart. There, at one mean-value k-point, away from Γ, VASP relaxed eleven defect structures with PBEsol, and then, with r²SCAN, the best at each charge that the defect held. A relaxation stops, often at its first step in the second functional, once it is predicted to gain under 4 meV more in the first or 8 meV in the second, and that gain is counted. One that runs out of steps may have up to 50 meV left. The size correction (after Kumagai and Oba) uses a static permittivity of 7.5 to 11.6 by axis.", "Only its likeliest places were calculated, so a lower one may have been missed. Only the nearest neighbours are listed, so longer bonds may be left out. HSE06 often makes so wide a gap too narrow, by a few tenths of an eV or, in the widest, by over 2 eV, so levels may lie further from one edge or both than is given, and one just inside the true gap may be missed. The edges' error also passes into the formation energies of charged states, and of those with a shallow or localised carrier.", "The remaining notes are on the crystal's structure and ground state.", "The gap of a halide in r²SCAN is typically 25 to 35% too narrow, by our tests."], "structure": {"cell": {"a": 6.525, "b": 10.59, "c": 4.043}, "sites": [["K", "2a", 0, 0, 0], ["Sc", "4j", 0, 0.3068, 0.5], ["F", "2c", 0.5, 0, 0.5], ["F", "4i", 0, 0.2968, 0], ["F", "8q", 0.1893, 0.1444, 0.5]], "relaxed_in": "r²SCAN", "starting_structure": "a calculated one from the Materials Project"}, "values": {"host_band_gap_eV": 8.34, "stable_charges": [1, -1], "transition_levels": [{"charges": "+1/-1", "above_valence_band_eV": 5.9, "below_conduction_band_eV": 2.44}], "formation_energy_with_fermi_level_at_valence_band_top_eV": {"+1": -3.61, "0": 3.17, "-1": 8.19}, "formation_energy_with_fermi_level_in_mid_gap_eV": 0.56, "growth_for_these_energies": {"favours_the_defect": "most", "chemical_potentials_from_elements_at_0_K_eV": {"H": -0.71}, "in_equilibrium_with": ["H₂ gas at 1000 K and 1 bar"]}}, "ground_state": {"method": "r²SCAN", "program": "our DFT code", "energy_above_hull_meV_per_atom": 0, "magnetic_order": "none"}, "notes_on_the_results": {"notes": ["Aligned by the mean electrostatic potential, HSE06's valence-band top lies 1.03 eV below r²SCAN's, and its conduction-band bottom 0.73 eV above r²SCAN's, whose gap is 6.58 eV with the supercell's settings. Unless it is said below, a deep level stays put while those edges move, so its depth changes by that edge's shift.", "The formation energies and levels are from single points in our DFT code with r²SCAN, at the same k-point, on the structures that VASP relaxed: the perfect cell's and the defect's at charges of +1, 0 and −1. The elements' energies are our DFT code's too, as the chemical potentials are. The structures, the spins and the orbitals that decide which states count are VASP's. So are r²SCAN's own gap and band edges above.", "The level (+1/−1) takes more than one electron at once (negative U), and there the charge 0 lies 0.88 eV higher.", "At a charge of +1, it has 2 F at 1.12 to 1.17 Å, and 2 F atoms have moved 0.9 Å towards it. At a charge of −1, it has 2 Sc at 2.09 Å and 1 F at 2.24 Å, and one F atom has moved 1.0 Å away from it.", "H₂ is taken as no richer than at 1000 K and 1 bar, and all else is at 0 K. Steam and hydrogen's other gaseous compounds are counted only as solids at 0 K, so in a crystal that hydrogen reduces easily the true formation energy is higher. With the Fermi level less than 3.61 eV above the valence-band top, or less than 0.15 eV below the conduction-band bottom, its energy is below zero, so it would form until it had pushed the Fermi level back."]}, "run_times": {"this_property": ["Our DFT code, r²SCAN single point (10 atoms, 72 k-points): 8 s on 4 vCPUs (Intel Xeon).", "Our DFT code, HSE06 single point with band energies (10 atoms, 45 k-points, bands at 3 k-points): 15 s on 16 vCPUs (Intel Xeon).", "Our DFT code, r²SCAN single point with band energies (10 atoms, 175 k-points, bands at 4 k-points): 14 s on 4 vCPUs (Intel Xeon).", "Our DFT code, r²SCAN DFPT Γ-point phonons, permittivity and Born charges with their ground state (10 atoms, 72 k-points, further k-points of its own for the field's response): 17 s on 16 vCPUs (AMD EPYC).", "pydefect, finite-size charge corrections, 11 runs: 1 to 3 s each on 4 vCPUs (AMD EPYC), summing to 24 s.", "Our DFT code, r²SCAN single point, 4 runs (1 k-point): from 27 s (61 atoms, charged cell) to 53 s (61 atoms, spin-polarised) on 4 vCPUs (Intel Xeon), summing to 2.3 min.", "Its runs, timed or not, include those on the perfect crystal, and any on an element, but not those behind its hull of competing phases."]}}